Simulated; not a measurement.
{"material": "amorphous Nd₂Si₂O₇ on GaN", "family": "amorphous insulators on GaN and silicon carbide", "design": {"channel": "GaN", "host": "Si", "guest": "Nd", "share": 0.5, "nitrogen": 0}, "what": "one periodic stack of amorphous Nd₂Si₂O₇ and GaN(0001), with two interfaces", "formula": "Ga120Nd20H18N120O79Si20", "method": "Quenched from the melt with the learned potential PET-MAD, and partly relaxed in r²SCAN (our DFT code) with the channel's inner planes held. The barriers use this stack's line-up, HSE06 edges for the channel, and dielectric-dependent PBE0 edges for the vibrating glass. The channel is two mirrored halves, whose backs are capped with hydrogen and face each other across a gap.", "check_against_measurements": {"summary": "Barriers for holes were compared with 18 photoemission values from three groups, mostly of simple oxides on GaN. A change of insulator within one group's values was 0.63 eV off, against 1.03 eV for predicting no change, but among the metal oxides alone it was hardly better than predicting no change. Barriers for electrons failed the same check (1.6 eV off, no better than no change), and oxynitrides, the interface's own dipole and the other properties are unchecked.", "properties": {"barrier for holes": {"bar": "missed, with an error in a change of 0.63 eV, where 0.5 was allowed and predicting no change gives 1.03", "least_change_taken_as_resolved": "0.65 eV"}}, "failed": {"barrier for electrons": "an error in a change of 1.63 eV, against a bar of 0.50 and 1.60 for predicting no change"}}, "known_limit": "Against 12 measured cases on GaN and SiC, ten of this method's conduction edges were within about 0.8 eV, as often high as low. MgO's was about 3 eV too low, and that of an oxide of Al and Ti 1.5 eV too high. So a change in the barrier for electrons between insulators was no better than predicting none. Where our DFT code holds a lanthanide's 4f shell in the core, it uses pslibrary's PAW files with an added f projector. That projector was set by agreement with VASP, so a repeat in VASP isn't wholly independent.", "caveats": ["The learned potential treated Nd as La. DFT has Nd with its 4f shell in the core, so the edges leave out any 4f levels.", "By our own rule, a cell is partly crystallised if its cations' strongest Bragg peak is over half a perfect crystal's. Glassy ones have 0.15 to 0.4 of it, and some lie between.", "The hybrid's gaps of these glasses can miss those of real films by about 2 eV either way. Silica's is 9.9 eV against a measured 8.9 (Afanas'ev and Stesmans, 2000), and MgO's barriers on GaN are 2.3 eV for holes and 0.1 for electrons, against a measured 1.2 and 2.8 (Supardan and colleagues, 2019)."], "against_photoemission": "This very pair wasn't compared. In the check's SiO₂ on GaN, the barrier for holes is within 0.1 eV of the median of 2 series of measurements (whose values span 1.2 eV). This design may miss by another amount.", "quench_ps": 14.1, "partly_crystallised": false, "strongest_bragg_peak_of_the_cations": 0.188, "barriers_ev": {"electrons": 2.458, "holes": 1.078}, "r2scan_gap_at_one_k_point_ev": 2.111, "largest_force_left_ev_angstrom": 0.097, "structure_from_learned_potential": {"lattice_angstrom": [[9.567, 5.524, 0.0], [-9.567, 5.524, 0.0], [0.0, 0.0, 47.108]], "sites_fractional": [["Ga", 0.0063, 0.5, 0.5961], ["Ga", 0.1648, 0.8343, 0.5954], ["Ga", 0.9959, 0.9973, 0.5932], ["Ga", 0.1593, 0.3266, 0.5945], ["Ga", 0.3335, 0.6693, 0.5957], ["Ga", 0.3299, 0.1639, 0.5944], ["Ga", 0.4965, 0.4951, 0.5976], ["Ga", 0.6638, 0.8338, 0.5971], ["Ga", 0.4952, 0.9997, 0.5915], ["Ga", 0.6652, 0.3349, 0.5975], ["Ga", 0.8391, 0.6648, 0.5955], ["Ga", 0.8281, 0.1637, 0.5947], ["N", 0.1665, 0.668, 0.582], ["N", 0.3288, 0.9995, 0.5798], ["N", 0.1648, 0.1646, 0.5812], ["N", 0.3302, 0.4971, 0.5838], ["N", 0.4991, 0.8323, 0.5816], ["N", 0.4985, 0.3315, 0.5825], ["N", 0.6657, 0.6638, 0.5844], ["N", 0.828, 0.9977, 0.5811], ["N", 0.6657, 0.1698, 0.5824], ["N", 0.8357, 0.4957, 0.5828], ["N", 0.9998, 0.8337, 0.5811], ["N", 0.996, 0.3307, 0.5817], ["Ga", 0.1666, 0.6671, 0.5406], ["Ga", 0.3319, 0.9998, 0.5394], ["Ga", 0.1667, 0.1663, 0.5399], ["Ga", 0.3334, 0.4996, 0.5411], ["Ga", 0.5003, 0.8326, 0.5402], ["Ga", 0.5003, 0.3332, 0.5408], ["Ga", 0.6666, 0.6664, 0.5416], ["Ga", 0.8321, 0.9994, 0.5401], ["Ga", 0.6674, 0.1683, 0.5404], ["Ga", 0.8337, 0.499, 0.541], ["Ga", 0.0003, 0.8333, 0.54], ["Ga", 0.9994, 0.3333, 0.5402], ["N", 0.0, 0.5, 0.5269], ["N", 0.1667, 0.8333, 0.5269], ["N", 0.0, 0.0, 0.5269], ["N", 0.1667, 0.3333, 0.5269], ["N", 0.3333, 0.6667, 0.5269], ["N", 0.3333, 0.1667, 0.5269], ["N", 0.5, 0.5, 0.5269], ["N", 0.6667, 0.8333, 0.5269], ["N", 0.5, 0.0, 0.5269], ["N", 0.6667, 0.3333, 0.5269], ["N", 0.8333, 0.6667, 0.5269], ["N", 0.8333, 0.1667, 0.5269], ["Ga", 0.0, 0.5, 0.4853], ["Ga", 0.1667, 0.8333, 0.4853], ["Ga", 0.0, 0.0, 0.4853], ["Ga", 0.1667, 0.3333, 0.4853], ["Ga", 0.3333, 0.6667, 0.4853], ["Ga", 0.3333, 0.1667, 0.4853], ["Ga", 0.5, 0.5, 0.4853], ["Ga", 0.6667, 0.8333, 0.4853], ["Ga", 0.5, 0.0, 0.4853], ["Ga", 0.6667, 0.3333, 0.4853], ["Ga", 0.8333, 0.6667, 0.4853], ["Ga", 0.8333, 0.1667, 0.4853], ["N", 0.1667, 0.6667, 0.4717], ["N", 0.3333, 1.0, 0.4717], ["N", 0.1667, 0.1667, 0.4717], ["N", 0.3333, 0.5, 0.4717], ["N", 0.5, 0.8333, 0.4717], ["N", 0.5, 0.3333, 0.4717], ["N", 0.6667, 0.6667, 0.4717], ["N", 0.8333, 1.0, 0.4717], ["N", 0.6667, 0.1667, 0.4717], ["N", 0.8333, 0.5, 0.4717], ["N", 0.0, 0.8333, 0.4717], ["N", 1.0, 0.3333, 0.4717], ["Ga", 0.1667, 0.6667, 0.4302], ["Ga", 0.3333, 1.0, 0.4302], ["Ga", 0.1667, 0.1667, 0.4302], ["Ga", 0.3333, 0.5, 0.4302], ["Ga", 0.5, 0.8333, 0.4302], ["Ga", 0.5, 0.3333, 0.4302], ["Ga", 0.6667, 0.6667, 0.4302], ["Ga", 0.8333, 1.0, 0.4302], ["Ga", 0.6667, 0.1667, 0.4302], ["Ga", 0.8333, 0.5, 0.4302], ["Ga", 0.0, 0.8333, 0.4302], ["Ga", 1.0, 0.3333, 0.4302], ["N", 0.0, 0.5, 0.4166], ["N", 0.1667, 0.8333, 0.4166], ["N", 0.0, 0.0, 0.4166], ["N", 0.1667, 0.3333, 0.4166], ["N", 0.3333, 0.6667, 0.4166], ["N", 0.3333, 0.1667, 0.4166], ["N", 0.5, 0.5, 0.4166], ["N", 0.6667, 0.8333, 0.4166], ["N", 0.5, 0.0, 0.4166], ["N", 0.6667, 0.3333, 0.4166], ["N", 0.8333, 0.6667, 0.4166], ["N", 0.8333, 0.1667, 0.4166], ["Ga", 0.0, 0.5, 0.3751], ["Ga", 0.1667, 0.8333, 0.3751], ["Ga", 0.0, 0.0, 0.3751], ["Ga", 0.1667, 0.3333, 0.3751], ["Ga", 0.3333, 0.6667, 0.3751], ["Ga", 0.3333, 0.1667, 0.3751], ["Ga", 0.5, 0.5, 0.3751], ["Ga", 0.6667, 0.8333, 0.3751], ["Ga", 0.5, 0.0, 0.3751], ["Ga", 0.6667, 0.3333, 0.3751], ["Ga", 0.8333, 0.6667, 0.3751], ["Ga", 0.8333, 0.1667, 0.3751], ["N", 0.1667, 0.6667, 0.3615], ["N", 0.3333, 1.0, 0.3615], ["N", 0.1667, 0.1667, 0.3615], ["N", 0.3333, 0.5, 0.3615], ["N", 0.5, 0.8333, 0.3615], ["N", 0.5, 0.3333, 0.3615], ["N", 0.6667, 0.6667, 0.3615], ["N", 0.8333, 1.0, 0.3615], ["N", 0.6667, 0.1667, 0.3615], ["N", 0.8333, 0.5, 0.3615], ["N", 0.0, 0.8333, 0.3615], ["N", 1.0, 0.3333, 0.3615], ["H", 0.3333, 1.0, 0.3398], ["H", 0.1667, 0.1667, 0.3398], ["H", 0.3333, 0.5, 0.3398], ["H", 0.5, 0.8333, 0.3398], ["H", 0.6667, 0.6667, 0.3398], ["H", 0.6667, 0.1667, 0.3398], ["H", 0.8333, 0.5, 0.3398], ["H", 0.0, 0.8333, 0.3398], ["H", 1.0, 0.3333, 0.3398], ["Ga", 0.0023, 0.5024, 0.0006], ["Ga", 0.1657, 0.8319, 0.0004], ["Ga", 0.0011, 0.0011, 0.0015], ["Ga", 0.1655, 0.3332, 0.9956], ["Ga", 0.3328, 0.6653, 0.998], ["Ga", 0.3374, 0.1728, 0.0008], ["Ga", 0.5012, 0.5, 0.0], ["Ga", 0.668, 0.8322, 0.0032], ["Ga", 0.4997, 0.9982, 0.0089], ["Ga", 0.6691, 0.3359, 0.0029], ["Ga", 0.8367, 0.668, 0.9987], ["Ga", 0.8327, 0.1641, 0.0008], ["N", 0.1704, 0.6677, 0.0141], ["N", 0.333, 0.0017, 0.0131], ["N", 0.1689, 0.1695, 0.0128], ["N", 0.3324, 0.4977, 0.0122], ["N", 0.4999, 0.8314, 0.0147], ["N", 0.5021, 0.3356, 0.0152], ["N", 0.6686, 0.6648, 0.0134], ["N", 0.8338, 0.0007, 0.0155], ["N", 0.6677, 0.1666, 0.0144], ["N", 0.8354, 0.5014, 0.0142], ["N", 0.0008, 0.835, 0.0142], ["N", 0.9992, 0.3324, 0.0122], ["Ga", 0.1676, 0.6666, 0.0551], ["Ga", 0.3306, 0.0001, 0.056], ["Ga", 0.1668, 0.1681, 0.0546], ["Ga", 0.3326, 0.4989, 0.054], ["Ga", 0.4993, 0.8303, 0.0565], ["Ga", 0.5, 0.3341, 0.0559], ["Ga", 0.6673, 0.6652, 0.0551], ["Ga", 0.834, 0.0004, 0.0561], ["Ga", 0.6691, 0.1686, 0.0566], ["Ga", 0.8346, 0.5014, 0.0554], ["Ga", 0.9994, 0.8332, 0.0552], ["Ga", 0.0012, 0.3338, 0.0544], ["N", 0.0, 0.5, 0.0687], ["N", 0.1667, 0.8333, 0.0687], ["N", 0.0, 0.0, 0.0687], ["N", 0.1667, 0.3333, 0.0687], ["N", 0.3333, 0.6667, 0.0687], ["N", 0.3333, 0.1667, 0.0687], ["N", 0.5, 0.5, 0.0687], ["N", 0.6667, 0.8333, 0.0687], ["N", 0.5, 0.0, 0.0687], ["N", 0.6667, 0.3333, 0.0687], ["N", 0.8333, 0.6667, 0.0687], ["N", 0.8333, 0.1667, 0.0687], ["Ga", 0.0, 0.5, 0.1103], ["Ga", 0.1667, 0.8333, 0.1103], ["Ga", 0.0, 0.0, 0.1103], ["Ga", 0.1667, 0.3333, 0.1103], ["Ga", 0.3333, 0.6667, 0.1103], ["Ga", 0.3333, 0.1667, 0.1103], ["Ga", 0.5, 0.5, 0.1103], ["Ga", 0.6667, 0.8333, 0.1103], ["Ga", 0.5, 0.0, 0.1103], ["Ga", 0.6667, 0.3333, 0.1103], ["Ga", 0.8333, 0.6667, 0.1103], ["Ga", 0.8333, 0.1667, 0.1103], ["N", 0.1667, 0.6667, 0.1239], ["N", 0.3333, 1.0, 0.1239], ["N", 0.1667, 0.1667, 0.1239], ["N", 0.3333, 0.5, 0.1239], ["N", 0.5, 0.8333, 0.1239], ["N", 0.5, 0.3333, 0.1239], ["N", 0.6667, 0.6667, 0.1239], ["N", 0.8333, 1.0, 0.1239], ["N", 0.6667, 0.1667, 0.1239], ["N", 0.8333, 0.5, 0.1239], ["N", 0.0, 0.8333, 0.1239], ["N", 1.0, 0.3333, 0.1239], ["Ga", 0.1667, 0.6667, 0.1654], ["Ga", 0.3333, 1.0, 0.1654], ["Ga", 0.1667, 0.1667, 0.1654], ["Ga", 0.3333, 0.5, 0.1654], ["Ga", 0.5, 0.8333, 0.1654], ["Ga", 0.5, 0.3333, 0.1654], ["Ga", 0.6667, 0.6667, 0.1654], ["Ga", 0.8333, 1.0, 0.1654], ["Ga", 0.6667, 0.1667, 0.1654], ["Ga", 0.8333, 0.5, 0.1654], ["Ga", 0.0, 0.8333, 0.1654], ["Ga", 1.0, 0.3333, 0.1654], ["N", 0.0, 0.5, 0.179], ["N", 0.1667, 0.8333, 0.179], ["N", 0.0, 0.0, 0.179], ["N", 0.1667, 0.3333, 0.179], ["N", 0.3333, 0.6667, 0.179], ["N", 0.3333, 0.1667, 0.179], ["N", 0.5, 0.5, 0.179], ["N", 0.6667, 0.8333, 0.179], ["N", 0.5, 0.0, 0.179], ["N", 0.6667, 0.3333, 0.179], ["N", 0.8333, 0.6667, 0.179], ["N", 0.8333, 0.1667, 0.179], ["Ga", 0.0, 0.5, 0.2205], ["Ga", 0.1667, 0.8333, 0.2205], ["Ga", 0.0, 0.0, 0.2205], ["Ga", 0.1667, 0.3333, 0.2205], ["Ga", 0.3333, 0.6667, 0.2205], ["Ga", 0.3333, 0.1667, 0.2205], ["Ga", 0.5, 0.5, 0.2205], ["Ga", 0.6667, 0.8333, 0.2205], ["Ga", 0.5, 0.0, 0.2205], ["Ga", 0.6667, 0.3333, 0.2205], ["Ga", 0.8333, 0.6667, 0.2205], ["Ga", 0.8333, 0.1667, 0.2205], ["N", 0.1667, 0.6667, 0.2341], ["N", 0.3333, 1.0, 0.2341], ["N", 0.1667, 0.1667, 0.2341], ["N", 0.3333, 0.5, 0.2341], ["N", 0.5, 0.8333, 0.2341], ["N", 0.5, 0.3333, 0.2341], ["N", 0.6667, 0.6667, 0.2341], ["N", 0.8333, 1.0, 0.2341], ["N", 0.6667, 0.1667, 0.2341], ["N", 0.8333, 0.5, 0.2341], ["N", 0.0, 0.8333, 0.2341], ["N", 1.0, 0.3333, 0.2341], ["H", 0.3333, 1.0, 0.2558], ["H", 0.1667, 0.1667, 0.2558], ["H", 0.3333, 0.5, 0.2558], ["H", 0.5, 0.8333, 0.2558], ["H", 0.6667, 0.6667, 0.2558], ["H", 0.6667, 0.1667, 0.2558], ["H", 0.8333, 0.5, 0.2558], ["H", 0.0, 0.8333, 0.2558], ["H", 1.0, 0.3333, 0.2558], ["O", 0.1945, 0.8632, 0.6339], ["Si", 0.583, 0.4196, 0.6564], ["O", 0.5233, 0.8176, 0.8194], ["O", 0.3305, 0.3175, 0.8759], ["O", 0.788, 0.5218, 0.7833], ["O", 0.3213, 0.8238, 0.8596], ["O", 0.976, 0.019, 0.9632], ["O", 0.0542, 0.501, 0.6355], ["O", 0.6583, 0.8442, 0.6361], ["O", 0.981, 0.1282, 0.679], ["O", 0.6929, 0.3357, 0.7391], ["O", 0.6458, 0.3161, 0.964], ["O", 0.2132, 0.9173, 0.7865], ["Nd", 0.049, 0.4354, 0.9175], ["O", 0.9317, 0.4145, 0.7115], ["Si", 0.9374, 0.5222, 0.8474], ["O", 0.7945, 0.604, 0.731], ["O", 0.3024, 0.4125, 0.7479], ["Nd", 0.2462, 0.6135, 0.7183], ["O", 0.8319, 0.1513, 0.635], ["O", 0.5908, 0.0737, 0.8584], ["Si", 0.9417, 0.0285, 0.8967], ["O", 0.8101, 0.2741, 0.9048], ["O", 0.5259, 0.4856, 0.9607], ["Si", 0.9672, 0.141, 0.6451], ["Si", 0.341, 0.0877, 0.7909], ["Nd", 0.9123, 0.5494, 0.6698], ["O", 0.836, 0.8675, 0.8152], ["O", 0.4821, 0.3122, 0.681], ["O", 0.0249, 0.1488, 0.8314], ["O", 0.66, 0.9035, 0.7504], ["Nd", 0.8487, 0.2093, 0.857], ["Nd", 0.2726, 0.3174, 0.8217], ["O", 0.3768, 0.0107, 0.6771], ["Nd", 0.9643, 0.3642, 0.7823], ["O", 0.7951, 0.118, 0.9618], ["O", 0.6782, 0.1692, 0.699], ["Si", 0.4615, 0.5248, 0.7589], ["O", 0.4785, 0.4527, 0.6368], ["Nd", 0.5876, 0.9687, 0.6662], ["O", 0.0697, 0.9346, 0.8394], ["Si", 0.4544, 0.9519, 0.8756], ["O", 0.9345, 0.6649, 0.8541], ["Nd", 0.6204, 0.1434, 0.9249], ["O", 0.0314, 0.4783, 0.8671], ["O", 0.6966, 0.5554, 0.6735], ["Si", 0.7105, 0.4793, 0.7535], ["Nd", 0.2816, 0.66, 0.8189], ["O", 0.1483, 0.818, 0.962], ["Si", 0.2173, 0.24, 0.7496], ["O", 0.0632, 0.9945, 0.9045], ["Si", 0.8256, 0.9908, 0.9528], ["O", 0.162, 0.6597, 0.6789], ["O", 0.8083, 0.9639, 0.9187], ["Si", 0.2175, 0.8279, 0.758], ["O", 0.1646, 0.4292, 0.8026], ["O", 0.4603, 0.5717, 0.7905], ["O", 0.7831, 0.3843, 0.847], ["O", 0.9351, 0.8685, 0.7492], ["Nd", 0.8154, 0.7971, 0.6613], ["O", 0.5251, 0.3148, 0.9172], ["O", 0.8076, 0.1893, 0.8085], ["O", 0.8899, 0.6775, 0.6327], ["Si", 0.9552, 0.9838, 0.8363], ["Nd", 0.2274, 0.2288, 0.9235], ["O", 0.3899, 0.0431, 0.891], ["Nd", 0.131, 0.8466, 0.8804], ["O", 0.4594, 0.8148, 0.7074], ["O", 0.1526, 0.3299, 0.957], ["O", 0.2409, 0.4849, 0.6759], ["O", 0.2923, 0.4878, 0.9073], ["O", 0.691, 0.8462, 0.9642], ["Nd", 0.6067, 0.6714, 0.8335], ["O", 0.5157, 0.9024, 0.9026], ["O", 0.1133, 0.2746, 0.633], ["Si", 0.2015, 0.5792, 0.6542], ["O", 0.3412, 0.532, 0.8497], ["Nd", 0.5115, 0.7088, 0.927], ["O", 0.3163, 0.1387, 0.6343], ["O", 0.3348, 0.6765, 0.6349], ["O", 0.6696, 0.3638, 0.6371], ["O", 0.5004, 0.6411, 0.7339], ["Si", 0.3311, 0.0034, 0.6445], ["Nd", 0.2643, 0.2846, 0.6708], ["Si", 0.942, 0.7519, 0.73], ["O", 0.0505, 0.7178, 0.7497], ["O", 0.3724, 0.2096, 0.9621], ["Nd", 0.6174, 0.0051, 0.7903], ["O", 0.0104, 0.5324, 0.9619], ["Nd", 0.9564, 0.7447, 0.8019], ["O", 0.8703, 0.6694, 0.9606], ["Si", 0.5836, 0.8049, 0.7237], ["O", 0.8192, 0.1938, 0.746], ["O", 0.2893, 0.9202, 0.7314], ["Si", 0.7884, 0.2796, 0.7217], ["Si", 0.0138, 0.6774, 0.9494], ["O", 0.5409, 0.5975, 0.8849], ["O", 0.8637, 0.9601, 0.8666], ["O", 0.9726, 0.779, 0.6967], ["Si", 0.5252, 0.3442, 0.9504], ["O", 0.526, 0.4389, 0.8328], ["O", 0.9714, 0.0044, 0.6323], ["Si", 0.3775, 0.4828, 0.8793], ["O", 0.5487, 0.4442, 0.7543], ["O", 0.0144, 0.1976, 0.8977], ["Nd", 0.9008, 0.0425, 0.7281], ["O", 0.7055, 0.8536, 0.6998], ["O", 0.0358, 0.6638, 0.916], ["Nd", 0.5364, 0.2832, 0.8601], ["O", 0.2717, 0.7222, 0.7673], ["O", 0.0176, 0.5669, 0.8158], ["O", 0.4745, 0.0156, 0.6299], ["O", 0.3681, 0.6844, 0.9608], ["O", 0.2871, 0.188, 0.7746], ["O", 0.4722, 0.0978, 0.7744], ["Nd", 0.4465, 0.1424, 0.718], ["O", 0.3628, 0.138, 0.823], ["O", 0.232, 0.1818, 0.7193], ["O", 0.0643, 0.2026, 0.7594]]}, "structure_after_r2scan": {"lattice_angstrom": [[9.567, 5.524, 0.0], [-9.567, 5.524, 0.0], [0.0, 0.0, 47.108]], "sites_fractional": [["Ga", 0.0085, 0.502, 0.5976], ["Ga", 0.1674, 0.8363, 0.5963], ["Ga", 0.9982, 0.9987, 0.5935], ["Ga", 0.1632, 0.3287, 0.595], ["Ga", 0.3344, 0.6694, 0.5964], ["Ga", 0.3322, 0.1652, 0.5952], ["Ga", 0.4982, 0.4959, 0.5979], ["Ga", 0.6651, 0.8355, 0.5977], ["Ga", 0.4979, 0.0009, 0.5919], ["Ga", 0.6678, 0.3371, 0.5978], ["Ga", 0.8417, 0.6672, 0.5957], ["Ga", 0.8314, 0.165, 0.5957], ["N", 0.1678, 0.6691, 0.5825], ["N", 0.3316, 0.0013, 0.5801], ["N", 0.1672, 0.1659, 0.5814], ["N", 0.3325, 0.4983, 0.5836], ["N", 0.5, 0.8329, 0.5818], ["N", 0.5005, 0.3325, 0.5826], ["N", 0.6672, 0.6653, 0.5845], ["N", 0.8301, 0.9993, 0.5813], ["N", 0.6691, 0.1714, 0.5827], ["N", 0.8386, 0.4976, 0.5831], ["N", 0.0034, 0.8364, 0.581], ["N", 0.999, 0.3329, 0.5824], ["Ga", 0.1666, 0.6672, 0.5411], ["Ga", 0.3321, 1.0, 0.5398], ["Ga", 0.1671, 0.1665, 0.5402], ["Ga", 0.3337, 0.4998, 0.5413], ["Ga", 0.5003, 0.8326, 0.5405], ["Ga", 0.5004, 0.3333, 0.5411], ["Ga", 0.6667, 0.6666, 0.5419], ["Ga", 0.8322, 0.9996, 0.5404], ["Ga", 0.668, 0.1687, 0.5408], ["Ga", 0.8344, 0.4993, 0.5414], ["Ga", 0.001, 0.8338, 0.5402], ["Ga", 0.9996, 0.3337, 0.5408], ["N", 0.0, 0.5, 0.5269], ["N", 0.1667, 0.8333, 0.5269], ["N", 0.0, 0.0, 0.5269], ["N", 0.1667, 0.3333, 0.5269], ["N", 0.3333, 0.6667, 0.5269], ["N", 0.3333, 0.1667, 0.5269], ["N", 0.5, 0.5, 0.5269], ["N", 0.6667, 0.8333, 0.5269], ["N", 0.5, 0.0, 0.5269], ["N", 0.6667, 0.3333, 0.5269], ["N", 0.8333, 0.6667, 0.5269], ["N", 0.8333, 0.1667, 0.5269], ["Ga", 0.0, 0.5, 0.4853], ["Ga", 0.1667, 0.8333, 0.4853], ["Ga", 0.0, 0.0, 0.4853], ["Ga", 0.1667, 0.3333, 0.4853], ["Ga", 0.3333, 0.6667, 0.4853], ["Ga", 0.3333, 0.1667, 0.4853], ["Ga", 0.5, 0.5, 0.4853], ["Ga", 0.6667, 0.8333, 0.4853], ["Ga", 0.5, 0.0, 0.4853], ["Ga", 0.6667, 0.3333, 0.4853], ["Ga", 0.8333, 0.6667, 0.4853], ["Ga", 0.8333, 0.1667, 0.4853], ["N", 0.1667, 0.6667, 0.4717], ["N", 0.3333, 1.0, 0.4717], ["N", 0.1667, 0.1667, 0.4717], ["N", 0.3333, 0.5, 0.4717], ["N", 0.5, 0.8333, 0.4717], ["N", 0.5, 0.3333, 0.4717], ["N", 0.6667, 0.6667, 0.4717], ["N", 0.8333, 1.0, 0.4717], ["N", 0.6667, 0.1667, 0.4717], ["N", 0.8333, 0.5, 0.4717], ["N", 0.0, 0.8333, 0.4717], ["N", 1.0, 0.3333, 0.4717], ["Ga", 0.1667, 0.6667, 0.4302], ["Ga", 0.3333, 1.0, 0.4302], ["Ga", 0.1667, 0.1667, 0.4302], ["Ga", 0.3333, 0.5, 0.4302], ["Ga", 0.5, 0.8333, 0.4302], ["Ga", 0.5, 0.3333, 0.4302], ["Ga", 0.6667, 0.6667, 0.4302], ["Ga", 0.8333, 1.0, 0.4302], ["Ga", 0.6667, 0.1667, 0.4302], ["Ga", 0.8333, 0.5, 0.4302], ["Ga", 0.0, 0.8333, 0.4302], ["Ga", 1.0, 0.3333, 0.4302], ["N", 0.0, 0.5, 0.4166], ["N", 0.1667, 0.8333, 0.4166], ["N", 0.0, 0.0, 0.4166], ["N", 0.1667, 0.3333, 0.4166], ["N", 0.3333, 0.6667, 0.4166], ["N", 0.3333, 0.1667, 0.4166], ["N", 0.5, 0.5, 0.4166], ["N", 0.6667, 0.8333, 0.4166], ["N", 0.5, 0.0, 0.4166], ["N", 0.6667, 0.3333, 0.4166], ["N", 0.8333, 0.6667, 0.4166], ["N", 0.8333, 0.1667, 0.4166], ["Ga", 0.0, 0.5, 0.3751], ["Ga", 0.1667, 0.8333, 0.3751], ["Ga", 0.0, 0.0, 0.3751], ["Ga", 0.1667, 0.3333, 0.3751], ["Ga", 0.3333, 0.6667, 0.3751], ["Ga", 0.3333, 0.1667, 0.3751], ["Ga", 0.5, 0.5, 0.3751], ["Ga", 0.6667, 0.8333, 0.3751], ["Ga", 0.5, 0.0, 0.3751], ["Ga", 0.6667, 0.3333, 0.3751], ["Ga", 0.8333, 0.6667, 0.3751], ["Ga", 0.8333, 0.1667, 0.3751], ["N", 0.1667, 0.6667, 0.3615], ["N", 0.3333, 1.0, 0.3615], ["N", 0.1667, 0.1667, 0.3615], ["N", 0.3333, 0.5, 0.3615], ["N", 0.5, 0.8333, 0.3615], ["N", 0.5, 0.3333, 0.3615], ["N", 0.6667, 0.6667, 0.3615], ["N", 0.8333, 1.0, 0.3615], ["N", 0.6667, 0.1667, 0.3615], ["N", 0.8333, 0.5, 0.3615], ["N", 0.0, 0.8333, 0.3615], ["N", 1.0, 0.3333, 0.3615], ["H", 0.3333, 1.0, 0.3398], ["H", 0.1667, 0.1667, 0.3398], ["H", 0.3333, 0.5, 0.3398], ["H", 0.5, 0.8333, 0.3398], ["H", 0.6667, 0.6667, 0.3398], ["H", 0.6667, 0.1667, 0.3398], ["H", 0.8333, 0.5, 0.3398], ["H", 0.0, 0.8333, 0.3398], ["H", 1.0, 0.3333, 0.3398], ["Ga", 0.0012, 0.5016, 0.999], ["Ga", 0.1639, 0.8307, 0.9996], ["Ga", 0.9984, 0.0006, 0.0003], ["Ga", 0.1641, 0.3331, 0.994], ["Ga", 0.3304, 0.6637, 0.9977], ["Ga", 0.3346, 0.1724, 0.9997], ["Ga", 0.4998, 0.4994, 0.999], ["Ga", 0.6659, 0.8309, 0.0016], ["Ga", 0.4987, 0.9977, 0.0077], ["Ga", 0.667, 0.3345, 0.0024], ["Ga", 0.8363, 0.6676, 0.9978], ["Ga", 0.8301, 0.1629, 0.0001], ["N", 0.1677, 0.6663, 0.0138], ["N", 0.3319, 0.0016, 0.0125], ["N", 0.1665, 0.1687, 0.0121], ["N", 0.3313, 0.4962, 0.0119], ["N", 0.4992, 0.8311, 0.0142], ["N", 0.5001, 0.3345, 0.0147], ["N", 0.668, 0.6646, 0.0127], ["N", 0.831, 0.9992, 0.0149], ["N", 0.6666, 0.1664, 0.0144], ["N", 0.8343, 0.5006, 0.0135], ["N", 0.9994, 0.835, 0.0136], ["N", 0.9977, 0.3317, 0.0115], ["Ga", 0.1671, 0.6663, 0.0547], ["Ga", 0.3305, 0.0002, 0.0555], ["Ga", 0.1663, 0.1681, 0.054], ["Ga", 0.3323, 0.4984, 0.0536], ["Ga", 0.4994, 0.8304, 0.0559], ["Ga", 0.4996, 0.3341, 0.0554], ["Ga", 0.6672, 0.6653, 0.0545], ["Ga", 0.8335, 0.0001, 0.0556], ["Ga", 0.6688, 0.1684, 0.0562], ["Ga", 0.8347, 0.5014, 0.0548], ["Ga", 0.9991, 0.8334, 0.0547], ["Ga", 0.0011, 0.3339, 0.0538], ["N", 0.0, 0.5, 0.0687], ["N", 0.1667, 0.8333, 0.0687], ["N", 0.0, 0.0, 0.0687], ["N", 0.1667, 0.3333, 0.0687], ["N", 0.3333, 0.6667, 0.0687], ["N", 0.3333, 0.1667, 0.0687], ["N", 0.5, 0.5, 0.0687], ["N", 0.6667, 0.8333, 0.0687], ["N", 0.5, 0.0, 0.0687], ["N", 0.6667, 0.3333, 0.0687], ["N", 0.8333, 0.6667, 0.0687], ["N", 0.8333, 0.1667, 0.0687], ["Ga", 0.0, 0.5, 0.1103], ["Ga", 0.1667, 0.8333, 0.1103], ["Ga", 0.0, 0.0, 0.1103], ["Ga", 0.1667, 0.3333, 0.1103], ["Ga", 0.3333, 0.6667, 0.1103], ["Ga", 0.3333, 0.1667, 0.1103], ["Ga", 0.5, 0.5, 0.1103], ["Ga", 0.6667, 0.8333, 0.1103], ["Ga", 0.5, 0.0, 0.1103], ["Ga", 0.6667, 0.3333, 0.1103], ["Ga", 0.8333, 0.6667, 0.1103], ["Ga", 0.8333, 0.1667, 0.1103], ["N", 0.1667, 0.6667, 0.1239], ["N", 0.3333, 1.0, 0.1239], ["N", 0.1667, 0.1667, 0.1239], ["N", 0.3333, 0.5, 0.1239], ["N", 0.5, 0.8333, 0.1239], ["N", 0.5, 0.3333, 0.1239], ["N", 0.6667, 0.6667, 0.1239], ["N", 0.8333, 1.0, 0.1239], ["N", 0.6667, 0.1667, 0.1239], ["N", 0.8333, 0.5, 0.1239], ["N", 0.0, 0.8333, 0.1239], ["N", 1.0, 0.3333, 0.1239], ["Ga", 0.1667, 0.6667, 0.1654], ["Ga", 0.3333, 1.0, 0.1654], ["Ga", 0.1667, 0.1667, 0.1654], ["Ga", 0.3333, 0.5, 0.1654], ["Ga", 0.5, 0.8333, 0.1654], ["Ga", 0.5, 0.3333, 0.1654], ["Ga", 0.6667, 0.6667, 0.1654], ["Ga", 0.8333, 1.0, 0.1654], ["Ga", 0.6667, 0.1667, 0.1654], ["Ga", 0.8333, 0.5, 0.1654], ["Ga", 0.0, 0.8333, 0.1654], ["Ga", 1.0, 0.3333, 0.1654], ["N", 0.0, 0.5, 0.179], ["N", 0.1667, 0.8333, 0.179], ["N", 0.0, 0.0, 0.179], ["N", 0.1667, 0.3333, 0.179], ["N", 0.3333, 0.6667, 0.179], ["N", 0.3333, 0.1667, 0.179], ["N", 0.5, 0.5, 0.179], ["N", 0.6667, 0.8333, 0.179], ["N", 0.5, 0.0, 0.179], ["N", 0.6667, 0.3333, 0.179], ["N", 0.8333, 0.6667, 0.179], ["N", 0.8333, 0.1667, 0.179], ["Ga", 0.0, 0.5, 0.2205], ["Ga", 0.1667, 0.8333, 0.2205], ["Ga", 0.0, 0.0, 0.2205], ["Ga", 0.1667, 0.3333, 0.2205], ["Ga", 0.3333, 0.6667, 0.2205], ["Ga", 0.3333, 0.1667, 0.2205], ["Ga", 0.5, 0.5, 0.2205], ["Ga", 0.6667, 0.8333, 0.2205], ["Ga", 0.5, 0.0, 0.2205], ["Ga", 0.6667, 0.3333, 0.2205], ["Ga", 0.8333, 0.6667, 0.2205], ["Ga", 0.8333, 0.1667, 0.2205], ["N", 0.1667, 0.6667, 0.2341], ["N", 0.3333, 1.0, 0.2341], ["N", 0.1667, 0.1667, 0.2341], ["N", 0.3333, 0.5, 0.2341], ["N", 0.5, 0.8333, 0.2341], ["N", 0.5, 0.3333, 0.2341], ["N", 0.6667, 0.6667, 0.2341], ["N", 0.8333, 1.0, 0.2341], ["N", 0.6667, 0.1667, 0.2341], ["N", 0.8333, 0.5, 0.2341], ["N", 0.0, 0.8333, 0.2341], ["N", 1.0, 0.3333, 0.2341], ["H", 0.3333, 1.0, 0.2558], ["H", 0.1667, 0.1667, 0.2558], ["H", 0.3333, 0.5, 0.2558], ["H", 0.5, 0.8333, 0.2558], ["H", 0.6667, 0.6667, 0.2558], ["H", 0.6667, 0.1667, 0.2558], ["H", 0.8333, 0.5, 0.2558], ["H", 0.0, 0.8333, 0.2558], ["H", 1.0, 0.3333, 0.2558], ["O", 0.2054, 0.8688, 0.6343], ["Si", 0.5897, 0.4266, 0.6566], ["O", 0.5035, 0.8046, 0.8178], ["O", 0.3359, 0.3273, 0.8761], ["O", 0.7755, 0.5618, 0.7817], ["O", 0.3157, 0.8265, 0.8613], ["O", 0.9675, 0.016, 0.9623], ["O", 0.0547, 0.5074, 0.6372], ["O", 0.6624, 0.8507, 0.6365], ["O", 0.9973, 0.1354, 0.6798], ["O", 0.7135, 0.3417, 0.7427], ["O", 0.6363, 0.3063, 0.9637], ["O", 0.2165, 0.9326, 0.7856], ["Nd", 0.0516, 0.4443, 0.9151], ["O", 0.9161, 0.4123, 0.7035], ["Si", 0.932, 0.5129, 0.8432], ["O", 0.8182, 0.6007, 0.7271], ["O", 0.3126, 0.42, 0.745], ["Nd", 0.2702, 0.6375, 0.7193], ["O", 0.8407, 0.1547, 0.6361], ["O", 0.5858, 0.0858, 0.8688], ["Si", 0.9447, 0.0444, 0.8952], ["O", 0.819, 0.2861, 0.9063], ["O", 0.526, 0.4843, 0.9597], ["Si", 0.9781, 0.1467, 0.646], ["Si", 0.352, 0.0986, 0.7911], ["Nd", 0.9276, 0.5751, 0.6714], ["O", 0.8334, 0.8688, 0.8146], ["O", 0.4912, 0.3196, 0.6814], ["O", 0.0267, 0.1609, 0.8242], ["O", 0.6771, 0.9224, 0.7489], ["Nd", 0.8333, 0.2107, 0.8593], ["Nd", 0.2944, 0.3323, 0.8206], ["O", 0.3935, 0.0212, 0.6775], ["Nd", 0.9737, 0.3065, 0.788], ["O", 0.7818, 0.1115, 0.9614], ["O", 0.6744, 0.1593, 0.7034], ["Si", 0.475, 0.527, 0.7557], ["O", 0.4792, 0.4525, 0.637], ["Nd", 0.5978, 0.983, 0.6672], ["O", 0.0678, 0.9481, 0.839], ["Si", 0.4354, 0.9523, 0.8804], ["O", 0.9559, 0.6697, 0.8483], ["Nd", 0.6245, 0.1491, 0.9249], ["O", 0.0248, 0.467, 0.8635], ["O", 0.703, 0.5679, 0.6721], ["Si", 0.7215, 0.4901, 0.7515], ["Nd", 0.2638, 0.6518, 0.8194], ["O", 0.1471, 0.8156, 0.9614], ["Si", 0.2341, 0.2478, 0.7487], ["O", 0.0619, 0.0047, 0.9031], ["Si", 0.8188, 0.9897, 0.9513], ["O", 0.1731, 0.668, 0.6802], ["O", 0.8085, 0.9766, 0.9168], ["Si", 0.2299, 0.8427, 0.7581], ["O", 0.1949, 0.4426, 0.7992], ["O", 0.4843, 0.5638, 0.7881], ["O", 0.7725, 0.3849, 0.8479], ["O", 0.931, 0.8658, 0.7491], ["Nd", 0.8185, 0.8043, 0.6608], ["O", 0.5259, 0.3122, 0.9163], ["O", 0.7772, 0.1562, 0.8123], ["O", 0.8973, 0.6899, 0.6322], ["Si", 0.9553, 0.9978, 0.8335], ["Nd", 0.2282, 0.2353, 0.9213], ["O", 0.3577, 0.0358, 0.8925], ["Nd", 0.1219, 0.8518, 0.8787], ["O", 0.4765, 0.8276, 0.706], ["O", 0.1496, 0.3291, 0.9556], ["O", 0.2454, 0.4879, 0.6779], ["O", 0.293, 0.4966, 0.9062], ["O", 0.6852, 0.8419, 0.9621], ["Nd", 0.6029, 0.6738, 0.8305], ["O", 0.4936, 0.9015, 0.9079], ["O", 0.1243, 0.2794, 0.6337], ["Si", 0.2038, 0.5794, 0.656], ["O", 0.3411, 0.5349, 0.8482], ["Nd", 0.5029, 0.7121, 0.9263], ["O", 0.3221, 0.1428, 0.635], ["O", 0.3338, 0.6686, 0.6351], ["O", 0.6739, 0.3693, 0.6369], ["O", 0.5126, 0.6556, 0.7333], ["Si", 0.3411, 0.0097, 0.6454], ["Nd", 0.2748, 0.2947, 0.6718], ["Si", 0.9517, 0.7595, 0.7292], ["O", 0.0644, 0.7326, 0.7489], ["O", 0.3639, 0.2108, 0.9606], ["Nd", 0.6008, 0.9865, 0.789], ["O", 0.0094, 0.5305, 0.9601], ["Nd", 0.9609, 0.7548, 0.7999], ["O", 0.8696, 0.6676, 0.9597], ["Si", 0.6005, 0.819, 0.7228], ["O", 0.8662, 0.2219, 0.7434], ["O", 0.3058, 0.9293, 0.731], ["Si", 0.7997, 0.2869, 0.7217], ["Si", 0.0133, 0.6766, 0.9481], ["O", 0.5419, 0.615, 0.884], ["O", 0.87, 0.9903, 0.8642], ["O", 0.9816, 0.7991, 0.6961], ["Si", 0.5203, 0.3405, 0.9495], ["O", 0.5287, 0.4443, 0.8346], ["O", 0.9751, 0.0073, 0.6325], ["Si", 0.3809, 0.4936, 0.8784], ["O", 0.5582, 0.447, 0.7458], ["O", 0.0208, 0.2134, 0.8965], ["Nd", 0.9155, 0.0477, 0.7271], ["O", 0.7225, 0.8686, 0.6989], ["O", 0.0351, 0.6673, 0.9144], ["Nd", 0.5309, 0.2846, 0.8615], ["O", 0.2874, 0.7415, 0.7688], ["O", 0.9967, 0.5308, 0.8107], ["O", 0.4832, 0.0195, 0.6302], ["O", 0.3601, 0.6803, 0.9607], ["O", 0.3146, 0.21, 0.7741], ["O", 0.4793, 0.0995, 0.7747], ["Nd", 0.4602, 0.1542, 0.7184], ["O", 0.3714, 0.1473, 0.8233], ["O", 0.2471, 0.1867, 0.7185], ["O", 0.0795, 0.1941, 0.7597]]}, "definitions": "The barrier for holes is the channel's valence edge less the insulator's, and that for electrons is the insulator's conduction edge less the channel's. By our own rule, the glass's valence edge passes over one filled level for every 20 anions, which in oxides usually puts it 0.2 to 0.7 eV under the highest, and with nitrogen can put it further. Its conduction edge passes over up to as many empty levels that are spread over fewer than ten atoms.", "run_times": ["r²SCAN and HSE06 on the channel's crystal in our DFT code (4 atoms): 11 s on 16 vCPUs (Intel Xeon).", "melt, quench and vibrations of the glass with PET-MAD, 6 runs (99 atoms): 1,930 to 2,028 s each on 4 vCPUs (AMD EPYC).", "r²SCAN relaxation of the glass in our DFT code, 6 runs (99 atoms): 196 to 910 s each on 16 vCPUs (Intel Xeon).", "levels of the glass in our DFT code, once with HSE06 and twice with dielectric-dependent PBE0, 6 runs (99 atoms): 244 to 533 s each on 16 vCPUs (Intel Xeon).", "melt and quench of the insulator on the channel with PET-MAD, 10 runs (287 atoms): 905 to 2,246 s each on 16 vCPUs (AMD EPYC, Intel Xeon).", "r²SCAN relaxation of the stack in our DFT code, 10 runs (377 atoms): 560 to 1,309 s each on 16 vCPUs (Intel Xeon)."]}